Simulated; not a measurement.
{"formula": "Ba2Ag3BiSb4", "space_group": "P-4m2", "property": "electric field gradients and quadrupole couplings", "method": {"name": "r²SCAN+rVV10", "program": "dft", "known_error": "In our tests on 74 crystals, 83 quadrupole couplings of various elements lay typically 10% from the measured ones, and within 25% four times in five, though small ones can be far off."}, "notes": ["The gradients are for atoms at rest. Vzz is the tensor's principal value of largest size. A coupling is the size of eQVzz/h, for the isotope's tabulated quadrupole moment Q (Stone, IAEA, INDC(NDS)-0833, 2021, and for Bi arXiv:2503.19488). A site's number counts its element's sites in the structure's order. The gradients are calculated with harder PAW data than usual, which can change the gradients at elements other than Bi by about a tenth.", "Spin–orbit coupling is left out, which can move the gradients at and beside Bi and Sb. In our tests it moved some heavy elements' by next to nothing, and Bi's in Bi₂Se₃ by over half."], "structure": {"cell": {"a": 5.137, "c": 11.127}, "sites": [["Ba", "2g", 0, 0.5, 0.267], ["Ag", "1a", 0, 0, 0], ["Ag", "2g", 0, 0.5, 0.6117], ["Bi", "1b", 0.5, 0.5, 0], ["Sb", "1c", 0.5, 0.5, 0.5], ["Sb", "1d", 0, 0, 0.5], ["Sb", "2g", 0, 0.5, 0.8591]], "relaxed_in": "r²SCAN+rVV10", "starting_structure": "a calculated one from the Alexandria database"}, "values": {"sites": {"Ba": {"Vzz_1e21_V_per_m2": -0.39, "asymmetry": 0.46, "isotope": "137Ba", "quadrupole_coupling_size_MHz": 2.25, "highest_NQR_line_MHz": 1.16}, "Ag1": {"Vzz_1e21_V_per_m2": 0.96, "asymmetry": 0.0}, "Ag2": {"Vzz_1e21_V_per_m2": 0.26, "asymmetry": 0.63}, "Bi": {"Vzz_1e21_V_per_m2": -50.8, "asymmetry": 0.0, "Vzz_axis": "along c", "isotope": "209Bi", "quadrupole_coupling_size_MHz": 519, "highest_NQR_line_MHz": 86.5}, "Sb1": {"Vzz_1e21_V_per_m2": -28.5, "asymmetry": 0.0, "isotope": "121Sb", "quadrupole_coupling_size_MHz": 374, "highest_NQR_line_MHz": 112}, "Sb2": {"Vzz_1e21_V_per_m2": -30.3, "asymmetry": 0.0, "isotope": "121Sb", "quadrupole_coupling_size_MHz": 398, "highest_NQR_line_MHz": 119}, "Sb3": {"Vzz_1e21_V_per_m2": 14.8, "asymmetry": 0.62, "isotope": "121Sb", "quadrupole_coupling_size_MHz": 194, "highest_NQR_line_MHz": 54.7}}}, "ground_state": {"method": "r²SCAN+rVV10", "program": "dft", "energy_above_hull_meV_per_atom": 94, "magnetic_order": "none"}, "notes_on_the_results": {"notes": ["By Löwdin's projections, Bi's p orbital along the axis of Vzz holds 1.13 electrons, and the two across it 0.92 each on average. These counts move charge from anions to cations, so they compare only between sites with like neighbours, and to about 0.03 electron. In our tests such counts followed large changes of a gradient, but not always those of about 10%.", "At Ba, Ag1, Ag2, Sb1, Sb2 and Sb3, a coarser mesh of k-points may change the gradient by up to a quarter, or by 0.04 × 10²¹ V/m² where it is small."]}, "run_times": {"this_property": ["r²SCAN+rVV10 single point with electric field gradients, 2 runs (10 atoms, 800 eV cutoff): 44 s (648 k-points) and 46 s (1,280 k-points) on 16 vCPUs (AMD EPYC).", "r²SCAN+rVV10 single point (10 atoms, 294 k-points): 71 s on 4 vCPUs (Intel Xeon).", "Together these used 29 vCPU-minutes."]}}